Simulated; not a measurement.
{"material": "amorphous SiO₂/largely crystalline HfO₂ with an oxide layer of 50% Sn and 50% Zr", "family": "dipole layers between amorphous silica and largely crystalline hafnia", "design": {"dopant": "Zr", "codopant": "Sn", "share": 50}, "added_cations_1e14_per_cm2": {"Sn": 3.63, "Zr": 3.63}, "method": "Learned potentials made this structure. NEP89 quenched the two films, and PET-MAD relaxed them, and then, with every mass set to 25 u, melted the middle of the stack at 5000 K, held it at 3200 K for 4.5 ps, cooled it to 1400 K in 9 ps and then to 100 K, and relaxed it. r²SCAN at 500 eV (PAW, Γ point, dipole correction) then relaxed it for up to 12 steps, towards 0.12 eV/Å. Atoms tagged 0 stayed where the potentials put them, and those tagged 2 moved as one body. The undoped stacks' and crystalline oxides' values were calculated beforehand in the DFT code, with the same PAW files. A threshold shift is the vacuum step of a blank, which is the same stack with a layer of HfO₂, less this stack's.", "check_against_measurements": "This method missed its check: for six elements, differences between mean shifts were 0.32 V off, where 0.25 was allowed and predicting no change gives 0.44. That supports a large change's direction, and not its size. The other quantities are unchecked. No measured shift was compared for Sn. No measured shift was compared for Zr.", "limits": "There is no silicon channel, gate metal or fixed charge, and the layer was put at the interface by hand. The potentials have no explicit long-range electrostatics. PET-MAD's energies favour large dipoles more than r²SCAN's do, so it probably exaggerates differences between layers. The slab's free faces can set its gap. The melt's height is fixed by an assumed volume for each oxide, which the added thickness mostly repeats.", "note": "This is one small glass. Its step scatters from glass to glass by 0.6 to 1.2 V, depending on the layer, so only the mean of many is a prediction. A state's shares are as the DFT code divides it among the atoms, and another division would give other shares.", "zero_of_the_shifts": "The blank only adds HfO₂ to HfO₂, which should shift nothing, yet its vacuum step lies 0.26 ± 0.05 V from that of the stack with no layer, for an unknown cause. So the zero of these shifts is unsure by about that much, and those from the blank were mostly more negative than the measured ones. This layer's mean shift is negative from the blank and positive from the stack with no layer, so the calculation doesn't show which way it moves a threshold.", "threshold_shift_of_all_cells_V": {"mean": -0.092, "standard_error": 0.066, "cells": 121, "mean_from_the_stack_with_no_layer": 0.193}, "r2SCAN": {"vacuum_step_hafnia_less_silica_eV": -1.01, "slab_gap_eV": 3.612, "highest_filled_state_shares": {"O": 0.95, "Si": 0.0, "Hf": 0.05, "Sn": 0.0, "Zr": 0.0}, "lowest_empty_state_shares": {"O": 0.56, "Si": 0.02, "Hf": 0.1, "Sn": 0.3, "Zr": 0.03}, "threshold_shift_V": -0.385, "largest_force_left_eV_per_angstrom": 0.539, "dopants": {"Sn": {"effective_coordination_number": 5.4, "oxygen_bond_angstrom": 2.049, "share_of_its_oxygens_on_Si": 0.26, "share_of_its_oxygens_on_Hf": 0.68}, "Zr": {"effective_coordination_number": 5.21, "oxygen_bond_angstrom": 2.088, "share_of_its_oxygens_on_Si": 0.35, "share_of_its_oxygens_on_Hf": 0.65}}, "Si_O_Si_bridges": 43, "oxygens_on_one_Si": 10, "O_O_bonds": 0}, "structure_from_the_learned_potentials": {"cell_angstrom": [10.5, 10.5, 29.0], "elements": "O O Si O Si O O O O O Si Si O O O O O O O Si O O Si O O O O O Si O O O O Si O Si O Si O O Si O O O Si O O O Si O Si Si Si Si Si O O O O O O O O O Si Si Si Si O Si O Si O O O Hf O O O O O O O Hf Hf O O O O O Hf Hf O O O O O O Hf Hf O O Hf O Hf O O Hf Hf O Hf Hf O O Hf O Hf O O Hf O O O O O O Hf O Hf O O Hf O O O Hf O Hf Hf O O Hf Hf O Sn O Sn O O Sn O O O O Zr O O O O O Zr O O Zr O Zr O Sn", "tags": "111011001000011111000100110010101011101010011011010000000011000001111111212212121112222111212211112111111221122112221222212122221122111211222112111111111111111111111111", "positions_angstrom": [[3.516, 1.758, 12.066], [10.285, 4.68, 9.54], [2.025, 0.518, 9.391], [2.556, 7.418, 8.608], [0.005, 1.839, 11.276], [9.655, 4.389, 14.369], [2.048, 0.667, 7.782], [3.734, 3.728, 5.848], [1.261, 9.621, 9.743], [0.396, 8.59, 7.564], [4.088, 7.032, 8.258], [5.14, 9.681, 6.729], [4.251, 5.845, 7.171], [4.103, 3.385, 19.516], [7.452, 8.94, 12.404], [7.839, 4.326, 12.521], [0.458, 7.25, 10.002], [3.031, 3.903, 13.434], [7.866, 5.01, 7.459], [4.957, 4.532, 6.532], [5.914, 10.472, 7.931], [8.351, 10.468, 8.973], [1.022, 4.642, 8.422], [4.654, 8.32, 7.468], [7.084, 0.921, 10.859], [6.383, 8.989, 10.11], [7.579, 8.41, 7.76], [7.849, 2.363, 8.198], [8.176, 4.971, 13.985], [9.134, 9.117, 5.687], [10.082, 0.37, 11.756], [1.551, 3.405, 7.51], [7.17, 4.343, 9.865], [1.189, 8.236, 8.912], [9.865, 8.036, 12.561], [0.723, 5.71, 10.479], [6.007, 5.952, 11.75], [7.139, 3.821, 8.278], [4.259, 4.23, 11.199], [9.204, 5.132, 5.316], [4.076, 3.21, 12.462], [6.347, 9.361, 5.654], [3.873, 10.435, 6.056], [2.056, 5.148, 9.602], [8.358, 7.562, 12.465], [7.524, 7.031, 5.573], [8.332, 6.525, 11.188], [1.273, 1.707, 10.217], [2.306, 0.413, 6.198], [3.519, 0.281, 10.002], [7.704, 5.474, 5.91], [7.001, 9.549, 8.754], [0.225, 5.644, 5.704], [2.143, 3.384, 5.968], [7.676, 8.526, 6.134], [5.615, 3.677, 7.749], [6.231, 4.824, 5.504], [2.024, 1.841, 5.464], [4.677, 6.495, 9.66], [9.253, 2.299, 10.351], [0.423, 7.21, 5.248], [0.58, 5.734, 7.297], [1.295, 9.807, 5.532], [1.266, 4.502, 5.139], [0.193, 8.676, 5.972], [4.507, 5.866, 11.162], [7.346, 5.211, 11.224], [8.114, 1.44, 9.61], [0.767, 5.54, 12.06], [6.592, 9.934, 11.427], [5.157, 10.183, 12.122], [3.702, 0.225, 11.633], [9.201, 6.96, 22.026], [0.556, 1.176, 16.754], [7.451, 9.712, 23.8], [5.704, 8.423, 23.42], [8.18, 5.937, 17.49], [2.205, 4.44, 21.837], [0.266, 2.673, 12.667], [3.955, 2.03, 23.859], [5.503, 0.166, 15.684], [9.222, 3.857, 18.796], [5.545, 8.095, 17.409], [9.207, 3.181, 23.424], [0.452, 0.596, 22.326], [5.709, 4.431, 21.84], [0.457, 2.03, 23.853], [1.379, 8.39, 14.305], [0.38, 0.377, 19.958], [7.472, 8.232, 19.598], [9.202, 8.424, 23.419], [9.072, 9.503, 19.709], [3.948, 9.714, 23.794], [7.452, 7.272, 23.847], [3.839, 5.79, 20.169], [9.1, 2.656, 16.674], [3.937, 8.944, 19.202], [8.848, 0.263, 18.067], [7.453, 5.84, 22.32], [7.445, 0.086, 16.519], [5.98, 0.048, 18.182], [2.62, 4.778, 17.588], [5.907, 9.305, 19.832], [1.416, 2.748, 18.689], [2.454, 10.284, 19.517], [3.95, 7.274, 23.846], [3.953, 4.469, 23.792], [2.283, 4.496, 19.59], [10.051, 2.006, 18.423], [0.448, 9.715, 23.791], [3.951, 5.843, 22.32], [1.524, 9.866, 15.76], [7.746, 8.729, 16.022], [7.457, 2.027, 23.861], [3.953, 0.596, 22.332], [0.454, 4.47, 23.788], [4.248, 9.632, 17.101], [5.707, 9.682, 21.842], [2.204, 6.962, 22.022], [5.707, 3.178, 23.427], [2.206, 1.71, 22.038], [7.832, 1.293, 14.871], [5.702, 6.956, 22.03], [2.005, 9.528, 17.701], [2.2, 9.686, 21.836], [9.205, 4.435, 21.837], [2.206, 3.182, 23.422], [5.706, 1.707, 22.045], [3.952, 5.105, 16.177], [7.372, 0.246, 20.299], [9.204, 1.71, 22.04], [7.454, 0.593, 22.333], [0.572, 5.493, 20.084], [3.52, 1.054, 17.982], [4.951, 6.571, 15.139], [2.202, 8.426, 23.416], [4.172, 0.675, 20.292], [5.583, 4.889, 19.67], [0.452, 5.845, 22.314], [7.457, 4.468, 23.795], [9.197, 9.685, 21.84], [9.193, 5.99, 19.342], [2.328, 2.359, 16.73], [0.453, 7.274, 23.842], [1.143, 4.39, 13.634], [5.593, 5.22, 17.556], [5.723, 2.066, 15.023], [1.15, 3.157, 15.265], [5.471, 2.91, 13.294], [7.63, 3.932, 17.33], [7.216, 4.612, 15.284], [0.117, 0.169, 14.416], [7.384, 5.699, 20.207], [6.412, 2.304, 16.916], [9.911, 2.037, 14.909], [3.398, 8.714, 15.6], [2.812, 0.779, 15.536], [2.337, 5.809, 14.904], [9.968, 7.835, 19.18], [3.58, 6.737, 12.171], [0.603, 9.504, 12.706], [8.008, 6.631, 13.833], [6.674, 3.196, 19.211], [6.72, 7.018, 16.299], [2.602, 9.764, 12.323], [3.171, 7.388, 14.053], [4.111, 3.153, 15.898], [5.224, 1.843, 18.89]]}, "structure_after_r2SCAN": {"cell_angstrom": [10.5, 10.5, 29.0], "elements": "O O Si O Si O O O O O Si Si O O O O O O O Si O O Si O O O O O Si O O O O Si O Si O Si O O Si O O O Si O O O Si O Si Si Si Si Si O O O O O O O O O Si Si Si Si O Si O Si O O O Hf O O O O O O O Hf Hf O O O O O Hf Hf O O O O O O Hf Hf O O Hf O Hf O O Hf Hf O Hf Hf O O Hf O Hf O O Hf O O O O O O Hf O Hf O O Hf O O O Hf O Hf Hf O O Hf Hf O Sn O Sn O O Sn O O O O Zr O O O O O Zr O O Zr O Zr O Sn", "tags": "111011001000011111000100110010101011101010011011010000000011000001111111212212121112222111212211112111111221122112221222212122221122111211222112111111111111111111111111", "positions_angstrom": [[3.513, 1.786, 12.063], [10.299, 4.688, 9.547], [2.064, 0.511, 9.384], [2.556, 7.418, 8.608], [0.061, 1.878, 11.221], [9.932, 4.715, 14.226], [2.048, 0.667, 7.782], [3.734, 3.728, 5.848], [1.302, 9.611, 9.771], [0.396, 8.59, 7.564], [4.088, 7.032, 8.258], [5.14, 9.681, 6.729], [4.251, 5.845, 7.171], [4.516, 3.896, 19.074], [7.516, 9.063, 12.386], [8.165, 4.437, 12.298], [0.404, 7.264, 9.942], [3.243, 4.104, 13.233], [7.866, 5.01, 7.459], [4.957, 4.532, 6.532], [5.914, 10.472, 7.931], [8.359, 10.462, 8.968], [1.022, 4.642, 8.422], [4.654, 8.32, 7.468], [7.123, 0.996, 10.832], [6.388, 9.042, 10.128], [7.579, 8.41, 7.76], [7.849, 2.363, 8.198], [8.445, 5.08, 13.756], [9.134, 9.117, 5.687], [10.137, 0.4, 11.683], [1.551, 3.405, 7.51], [7.196, 4.384, 9.822], [1.189, 8.236, 8.912], [9.912, 8.07, 12.466], [0.744, 5.751, 10.425], [6.018, 5.819, 11.775], [7.139, 3.821, 8.278], [4.287, 4.192, 10.937], [9.204, 5.132, 5.316], [4.188, 3.249, 12.281], [6.347, 9.361, 5.654], [3.873, 10.435, 6.056], [2.071, 5.18, 9.566], [8.39, 7.683, 12.347], [7.524, 7.031, 5.573], [8.23, 6.711, 11.042], [1.338, 1.723, 10.179], [2.306, 0.413, 6.198], [3.557, 0.28, 10.002], [7.704, 5.474, 5.91], [7.001, 9.549, 8.754], [0.225, 5.644, 5.704], [2.143, 3.384, 5.968], [7.676, 8.526, 6.134], [5.615, 3.677, 7.749], [6.231, 4.824, 5.504], [2.024, 1.841, 5.464], [4.809, 6.523, 9.597], [9.324, 2.303, 10.266], [0.423, 7.21, 5.248], [0.58, 5.734, 7.297], [1.295, 9.807, 5.532], [1.266, 4.502, 5.139], [0.193, 8.676, 5.972], [4.565, 5.82, 11.05], [7.402, 5.292, 11.128], [8.159, 1.451, 9.577], [0.831, 5.703, 11.995], [6.641, 10.026, 11.405], [5.224, 10.252, 12.124], [3.772, 0.269, 11.624], [9.598, 7.503, 21.61], [0.935, 1.468, 16.443], [7.848, 10.256, 23.384], [6.101, 8.967, 23.004], [8.525, 6.175, 17.037], [2.602, 4.983, 21.42], [0.337, 2.754, 12.567], [4.352, 2.573, 23.443], [5.857, 0.658, 15.236], [9.668, 4.175, 18.526], [6.19, 8.943, 16.618], [9.604, 3.724, 23.008], [0.85, 1.139, 21.91], [6.106, 4.975, 21.424], [0.854, 2.573, 23.437], [1.49, 8.504, 14.214], [0.738, 0.834, 19.554], [7.724, 8.791, 19.095], [9.599, 8.968, 23.002], [9.388, 9.898, 19.289], [4.345, 10.257, 23.378], [7.849, 7.815, 23.431], [4.209, 6.282, 19.772], [9.537, 3.027, 16.375], [4.353, 9.371, 18.726], [9.192, 0.511, 17.564], [7.85, 6.384, 21.904], [7.694, 0.057, 16.135], [6.29, 0.582, 17.797], [2.91, 5.281, 17.235], [6.212, 9.889, 19.437], [1.809, 3.163, 18.3], [2.86, 10.66, 19.162], [4.347, 7.817, 23.43], [4.35, 5.012, 23.376], [2.663, 4.947, 19.192], [10.48, 2.298, 18.08], [0.846, 10.258, 23.375], [4.348, 6.386, 21.904], [1.763, 10.074, 15.557], [8.371, 8.876, 15.376], [7.854, 2.571, 23.445], [4.35, 1.139, 21.916], [0.852, 5.014, 23.372], [4.568, 10.272, 16.56], [6.104, 10.226, 21.426], [2.601, 7.506, 21.606], [6.104, 3.721, 23.011], [2.603, 2.253, 21.622], [8.218, 1.524, 14.689], [6.1, 7.5, 21.614], [2.218, 9.878, 17.484], [2.597, 10.229, 21.42], [9.602, 4.978, 21.421], [2.603, 3.725, 23.006], [6.103, 2.25, 21.629], [4.274, 5.524, 15.864], [7.776, 0.808, 19.873], [9.601, 2.254, 21.624], [7.852, 1.136, 21.917], [0.99, 5.98, 19.691], [3.853, 1.477, 17.67], [5.23, 6.969, 14.735], [2.599, 8.969, 23.0], [4.602, 1.13, 19.891], [5.964, 5.467, 19.243], [0.849, 6.388, 21.898], [7.854, 5.012, 23.379], [9.594, 10.229, 21.424], [9.614, 6.304, 18.938], [2.71, 2.687, 16.395], [0.85, 7.818, 23.426], [1.437, 4.777, 13.589], [5.822, 5.95, 17.192], [6.28, 2.605, 14.761], [1.44, 3.436, 15.036], [5.646, 2.975, 12.966], [8.125, 4.199, 17.082], [7.402, 4.482, 14.893], [0.384, 0.32, 14.202], [7.784, 6.258, 19.785], [6.743, 2.772, 16.698], [10.247, 2.211, 14.628], [3.628, 9.018, 15.33], [3.165, 0.975, 15.328], [2.624, 6.146, 14.63], [10.219, 8.191, 18.752], [3.627, 6.766, 11.964], [0.678, 9.512, 12.587], [8.055, 6.712, 13.701], [7.054, 3.777, 18.89], [7.06, 7.377, 15.796], [2.772, 9.686, 12.33], [3.395, 7.784, 13.727], [4.483, 3.562, 15.629], [5.641, 2.358, 18.506]]}, "run_times": ["melt and quench of 2 cells with the learned potential PET-MAD, 64 runs (168 atoms): 2,034 to 7,077 s each on 4 vCPUs (AMD EPYC, Intel Xeon).", "r²SCAN relaxation, 127 runs (168 atoms): 129 to 1,223 s each on 16 vCPUs (AMD EPYC, Intel Xeon).", "HSE06 single point, 4 runs (168 atoms): 592 to 696 s each on 16 vCPUs (AMD EPYC, Intel Xeon)."]}